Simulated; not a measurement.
{"material": "amorphous SiO₂/largely crystalline HfO₂ with an oxide layer of 75% Pm and 25% Ce", "family": "dipole layers between amorphous silica and largely crystalline hafnia", "design": {"dopant": "Ce", "codopant": "Pm", "share": 75}, "added_cations_1e14_per_cm2": {"Ce": 1.81, "Pm": 5.44}, "method": "Learned potentials made this structure. NEP89 quenched the two films, and PET-MAD relaxed them, and then, with every mass set to 25 u, melted the middle of the stack at 5000 K, held it at 3200 K for 4.5 ps, cooled it to 1400 K in 9 ps and then to 100 K, and relaxed it. r²SCAN in our DFT code at 500 eV (PAW, Γ point, dipole correction) then relaxed it for up to 12 steps, towards 0.12 eV/Å. Atoms tagged 0 stayed where the potentials put them, and those tagged 2 moved as one body. The undoped stacks' and crystalline oxides' values were calculated beforehand in our DFT code, with the same PAW files. A threshold shift is the vacuum step of a blank, which is the same stack with a layer of HfO₂, less this stack's. The learned potential is poor for open 4f shells, so it melted La in place of Pm, and only the DFT relaxation tells the two apart. There Pm is trivalent, with its 4f electrons held in the core, so their levels are left out of the gap.", "check_against_measurements": "This method missed its check: for six elements, differences between mean shifts were 0.32 V off, where 0.25 was allowed and predicting no change gives 0.44. That supports a large change's direction, and not its size. The other quantities are unchecked. No measured shift was compared for Ce. No measured shift was compared for Pm.", "limits": "There is no silicon channel, gate metal or fixed charge, and the layer was put at the interface by hand. The potentials have no explicit long-range electrostatics. PET-MAD's energies favour large dipoles more than r²SCAN's do, so it probably exaggerates differences between layers. The slab's free faces can set its gap. The melt's height is fixed by an assumed volume for each oxide, which the added thickness mostly repeats.", "note": "This is one small glass. Its step scatters from glass to glass by 0.6 to 1.2 V, depending on the layer, so only the mean of many is a prediction. A state's shares are as our DFT code divides it among the atoms, and another division would give other shares.", "caution": "Some of these results are doubtful; see the notes after them.", "zero_of_the_shifts": "The blank only adds HfO₂ to HfO₂, which should shift nothing, yet its vacuum step lies 0.26 ± 0.05 V from that of the stack with no layer, for an unknown cause. So the zero of these shifts is unsure by about that much, and those from the blank were mostly more negative than the measured ones.", "threshold_shift_of_all_cells_V": {"mean": -0.546, "standard_error": 0.064, "cells": 127, "mean_from_the_stack_with_no_layer": -0.279}, "r2SCAN": {"vacuum_step_hafnia_less_silica_eV": -2.539, "slab_gap_eV": 1.222, "highest_filled_state_shares": {"Si": 0.03, "O": 0.95, "Hf": 0.0, "Pm": 0.01, "Ce": 0.0}, "lowest_empty_state_shares": {"Si": 0.0, "O": 0.04, "Hf": 0.0, "Pm": 0.0, "Ce": 0.96}, "threshold_shift_V": 1.166, "largest_force_left_eV_per_angstrom": 0.206, "dopants": {"Ce": {"effective_coordination_number": 4.36, "oxygen_bond_angstrom": 2.172, "share_of_its_oxygens_on_Si": 0.4, "share_of_its_oxygens_on_Hf": 0.4}, "Pm": {"effective_coordination_number": 4.8, "oxygen_bond_angstrom": 2.32, "share_of_its_oxygens_on_Si": 0.42, "share_of_its_oxygens_on_Hf": 0.58}}, "Si_O_Si_bridges": 38, "oxygens_on_one_Si": 21, "O_O_bonds": 0}, "structure_from_the_learned_potentials": {"cell_angstrom": [10.5, 10.5, 30.0], "elements": "Si Si Si O Si O Si O O O O Si Si Si Si O O Si O Si Si O O Si O Si O O Si O O Si O Si O Si Si O Si Si Si O O O O O O O O Si O O O O Si O O O O O O O O O O O O O O O O O O Hf Hf O O O O O O O O O Hf O O O O O O O O Hf O O O Hf O Hf O O Hf O Hf Hf Hf O O O Hf O O Hf Hf O O Hf O O Hf Hf O O O Hf Hf O O Hf Hf O Hf O O O O Hf Hf O O Hf O O O O Pm O Pm O Pm O O O O O Pm O Pm O O Ce Pm O Ce", "tags": "101111000111011101011101101001101000010001110000010101001001000001010111211112112111222122212111221211221122222222112222112121111211212112121221111111111111111111111", "positions_angstrom": [[1.311, 7.448, 12.972], [4.583, 10.281, 6.415], [4.538, 6.166, 10.785], [1.187, 6.136, 11.997], [5.906, 5.636, 19.529], [8.173, 3.806, 10.399], [7.96, 3.932, 8.801], [3.571, 0.845, 5.657], [2.392, 4.998, 7.919], [0.59, 1.199, 10.421], [5.77, 6.832, 9.958], [10.023, 6.043, 12.256], [2.43, 1.911, 6.174], [2.268, 10.141, 13.224], [4.429, 3.065, 10.734], [3.078, 0.622, 10.154], [4.439, 0.126, 8.018], [2.038, 1.521, 11.022], [9.932, 1.533, 7.673], [7.519, 1.962, 15.794], [9.891, 0.182, 10.956], [4.482, 6.753, 12.247], [4.771, 2.489, 9.196], [4.902, 9.267, 16.032], [4.896, 4.573, 10.885], [3.667, 1.329, 8.82], [3.184, 6.366, 9.959], [2.744, 3.464, 5.746], [8.448, 7.494, 6.972], [9.572, 4.607, 12.801], [5.648, 8.76, 14.713], [3.612, 7.319, 6.702], [2.296, 7.21, 14.212], [7.721, 10.218, 6.234], [0.664, 5.128, 6.053], [2.115, 6.365, 8.751], [6.062, 6.389, 8.441], [10.218, 7.258, 13.446], [2.249, 4.91, 6.294], [8.604, 1.15, 8.527], [9.87, 1.815, 6.07], [2.763, 2.984, 10.941], [10.116, 9.144, 10.413], [9.25, 6.729, 10.966], [9.361, 3.34, 5.732], [0.924, 1.578, 5.605], [7.606, 2.42, 8.342], [9.434, 7.773, 8.25], [8.337, 8.736, 5.932], [9.969, 7.622, 9.775], [4.711, 6.505, 7.58], [5.143, 2.213, 11.945], [7.852, 10.403, 7.846], [4.283, 0.303, 15.925], [9.651, 4.77, 6.476], [9.295, 4.494, 8.048], [0.737, 6.681, 9.466], [6.132, 10.405, 5.888], [3.072, 6.178, 5.646], [8.617, 6.949, 16.057], [4.128, 8.732, 6.116], [7.008, 7.414, 7.666], [8.808, 6.131, 6.142], [6.715, 4.896, 8.43], [2.352, 7.602, 7.712], [1.581, 10.112, 14.667], [8.712, 0.802, 5.49], [8.424, 0.649, 15.919], [2.51, 1.845, 7.801], [8.653, 0.83, 10.094], [6.6, 1.893, 14.398], [9.476, 0.653, 12.423], [8.685, 1.715, 24.436], [3.147, 6.913, 20.368], [8.425, 10.496, 20.369], [0.272, 5.186, 16.877], [3.465, 8.481, 16.364], [8.655, 3.466, 22.482], [6.431, 2.094, 17.046], [9.648, 1.748, 20.784], [1.0, 8.701, 24.51], [2.046, 5.239, 20.603], [4.696, 6.814, 19.025], [4.67, 5.104, 20.685], [4.809, 5.203, 22.966], [8.688, 8.707, 24.446], [8.652, 10.454, 22.49], [5.963, 8.853, 17.177], [5.929, 3.456, 22.67], [3.439, 1.708, 24.448], [8.658, 6.965, 22.481], [1.548, 1.699, 16.503], [0.685, 6.96, 22.681], [3.108, 3.365, 20.293], [7.2, 1.946, 20.219], [9.75, 7.061, 18.834], [3.44, 8.698, 24.436], [7.399, 6.956, 24.062], [2.767, 5.072, 15.787], [10.065, 5.211, 22.968], [9.797, 5.268, 20.83], [0.655, 8.824, 16.926], [7.393, 3.461, 24.062], [3.406, 6.937, 22.488], [8.468, 7.034, 20.414], [3.131, 10.492, 20.379], [10.065, 8.706, 22.979], [3.399, 10.46, 22.491], [3.4, 3.448, 22.482], [3.438, 5.194, 24.442], [10.066, 1.709, 22.974], [0.998, 1.709, 24.505], [0.996, 5.209, 24.5], [7.396, 10.458, 24.07], [2.258, 10.267, 16.513], [1.881, 10.315, 18.59], [0.677, 3.459, 22.684], [2.15, 10.454, 24.08], [6.25, 8.704, 24.494], [0.678, 10.456, 22.696], [8.352, 3.56, 20.449], [5.708, 1.517, 18.946], [6.244, 5.207, 24.492], [3.873, 10.208, 13.239], [8.686, 5.215, 24.433], [0.515, 5.248, 19.094], [5.818, 8.69, 19.235], [6.222, 4.514, 18.4], [9.354, 3.846, 18.746], [2.148, 6.951, 24.073], [0.592, 8.688, 19.107], [2.034, 8.672, 20.544], [4.808, 1.708, 22.972], [9.824, 8.738, 20.838], [6.246, 1.714, 24.495], [9.647, 10.182, 18.766], [4.527, 8.684, 20.85], [4.816, 8.702, 22.97], [4.732, 1.416, 13.782], [5.924, 10.458, 22.686], [7.191, 5.288, 20.642], [2.149, 3.455, 24.071], [5.931, 6.953, 22.671], [1.805, 6.913, 18.634], [7.069, 10.362, 18.833], [1.704, 3.68, 18.747], [4.711, 6.731, 14.371], [6.135, 5.267, 15.675], [1.373, 3.355, 15.046], [1.681, 8.905, 12.337], [8.254, 2.692, 12.257], [2.0, 1.681, 20.467], [4.564, 1.639, 20.834], [7.29, 8.722, 20.68], [8.474, 3.281, 15.663], [1.918, 1.133, 12.594], [8.399, 9.138, 16.793], [7.047, 6.918, 18.893], [4.62, 3.835, 16.615], [3.567, 2.74, 14.575], [4.162, 2.811, 18.636], [8.055, 5.219, 16.782], [0.398, 1.813, 18.625], [4.513, 10.361, 18.892], [1.425, 6.845, 16.245]]}, "structure_after_r2SCAN": {"cell_angstrom": [10.5, 10.5, 30.0], "elements": "Si Si Si O Si O Si O O O O Si Si Si Si O O Si O Si Si O O Si O Si O O Si O O Si O Si O Si Si O Si Si Si O O O O O O O O Si O O O O Si O O O O O O O O O O O O O O O O O O Hf Hf O O O O O O O O O Hf O O O O O O O O Hf O O O Hf O Hf O O Hf O Hf Hf Hf O O O Hf O O Hf Hf O O Hf O O Hf Hf O O O Hf Hf O O Hf Hf O Hf O O O O Hf Hf O O Hf O O O O Pm O Pm O Pm O O O O O Pm O Pm O O Ce Pm O Ce", "tags": "101111000111011101011101101001101000010001110000010101001001000001010111211112112111222122212111221211221122222222112222112121111211212112121221111111111111111111111", "positions_angstrom": [[1.53, 7.124, 12.935], [4.583, 10.281, 6.415], [4.554, 6.116, 10.778], [1.142, 5.851, 11.971], [6.724, 5.494, 19.335], [8.212, 3.844, 10.382], [7.96, 3.932, 8.801], [3.571, 0.845, 5.657], [2.392, 4.998, 7.919], [0.681, 1.289, 10.566], [5.766, 6.822, 9.96], [9.983, 6.095, 12.253], [2.43, 1.911, 6.174], [2.735, 9.802, 13.154], [4.598, 2.991, 10.789], [3.115, 0.555, 10.128], [4.439, 0.126, 8.018], [2.169, 1.374, 11.15], [9.932, 1.533, 7.673], [8.134, 1.71, 15.648], [9.944, 0.262, 10.996], [4.489, 6.678, 12.252], [4.771, 2.489, 9.196], [5.562, 8.938, 15.949], [4.952, 4.531, 10.908], [3.667, 1.329, 8.82], [3.192, 6.298, 9.962], [2.744, 3.464, 5.746], [8.448, 7.494, 6.972], [9.285, 4.806, 12.902], [6.069, 8.326, 14.58], [3.612, 7.319, 6.702], [2.461, 6.609, 14.177], [7.721, 10.218, 6.234], [0.664, 5.128, 6.053], [2.115, 6.365, 8.751], [6.062, 6.389, 8.441], [10.431, 7.309, 13.362], [2.249, 4.91, 6.294], [8.604, 1.15, 8.527], [9.87, 1.815, 6.07], [2.995, 2.79, 11.259], [10.206, 9.222, 10.439], [9.259, 6.825, 10.967], [9.361, 3.34, 5.732], [0.924, 1.578, 5.605], [7.606, 2.42, 8.342], [9.434, 7.773, 8.25], [8.337, 8.736, 5.932], [9.996, 7.706, 9.777], [4.711, 6.505, 7.58], [5.53, 2.197, 11.927], [7.852, 10.403, 7.846], [4.922, -0.02, 15.82], [9.651, 4.77, 6.476], [9.295, 4.494, 8.048], [0.779, 6.773, 9.51], [6.132, 10.405, 5.888], [3.072, 6.178, 5.646], [9.291, 6.915, 16.084], [4.128, 8.732, 6.116], [7.008, 7.414, 7.666], [8.808, 6.131, 6.142], [6.715, 4.896, 8.43], [2.352, 7.602, 7.712], [2.265, 9.642, 14.689], [8.712, 0.802, 5.49], [8.971, 0.362, 15.729], [2.51, 1.845, 7.801], [8.73, 0.873, 10.09], [7.074, 1.749, 14.351], [9.473, 0.754, 12.442], [9.539, 1.524, 24.397], [3.972, 6.726, 20.325], [9.232, 10.324, 20.328], [1.075, 4.964, 16.82], [4.13, 8.164, 16.382], [9.508, 3.275, 22.442], [7.138, 1.892, 16.967], [10.511, 1.525, 20.787], [1.854, 8.51, 24.47], [2.89, 5.031, 20.565], [5.48, 6.685, 18.949], [5.538, 4.938, 20.568], [5.663, 5.013, 22.927], [9.542, 8.517, 24.406], [9.506, 10.264, 22.45], [6.723, 8.689, 17.055], [6.783, 3.266, 22.63], [4.293, 1.517, 24.409], [9.511, 6.775, 22.441], [2.12, 1.428, 16.554], [1.538, 6.769, 22.641], [3.999, 3.207, 20.221], [8.069, 1.758, 20.103], [10.584, 6.848, 18.841], [4.294, 8.508, 24.397], [8.252, 6.766, 24.023], [3.67, 4.975, 15.916], [10.919, 5.021, 22.928], [10.63, 5.06, 20.799], [1.349, 8.654, 16.984], [8.247, 3.27, 24.023], [4.259, 6.746, 22.449], [9.275, 6.834, 20.361], [3.981, 10.282, 20.35], [10.919, 8.516, 22.94], [4.253, 10.27, 22.452], [4.254, 3.257, 22.443], [4.292, 5.004, 24.403], [10.919, 1.518, 22.935], [1.852, 1.519, 24.465], [1.849, 5.019, 24.461], [8.25, 10.268, 24.031], [2.928, 10.086, 16.474], [2.704, 10.109, 18.611], [1.531, 3.268, 22.644], [3.003, 10.264, 24.04], [7.103, 8.514, 24.454], [1.532, 10.266, 22.657], [9.267, 3.333, 20.404], [6.525, 1.325, 18.878], [7.098, 5.017, 24.452], [4.32, 10.099, 13.054], [9.539, 5.025, 24.394], [1.338, 4.998, 19.059], [6.626, 8.527, 19.164], [6.951, 4.56, 18.025], [10.348, 3.491, 18.76], [3.002, 6.76, 24.034], [1.395, 8.501, 19.134], [2.864, 8.475, 20.557], [5.662, 1.518, 22.933], [10.642, 8.555, 20.81], [7.1, 1.523, 24.456], [10.466, 10.044, 18.749], [5.368, 8.514, 20.806], [5.67, 8.512, 22.93], [5.216, 1.23, 13.704], [6.778, 10.267, 22.646], [8.036, 5.004, 20.385], [3.003, 3.264, 24.032], [6.784, 6.763, 22.632], [2.607, 6.728, 18.65], [7.903, 10.158, 18.737], [2.597, 3.479, 18.664], [5.053, 6.412, 14.276], [6.712, 5.016, 15.261], [2.08, 3.328, 15.407], [2.18, 8.502, 12.352], [8.348, 2.779, 12.232], [2.892, 1.518, 20.459], [5.435, 1.448, 20.781], [8.117, 8.566, 20.63], [9.087, 3.033, 15.506], [2.076, 0.709, 12.628], [9.176, 9.064, 16.866], [7.834, 6.814, 18.879], [5.43, 3.584, 16.476], [4.133, 2.505, 14.685], [5.085, 2.72, 18.586], [8.622, 5.097, 16.286], [1.328, 1.579, 18.783], [5.324, 10.191, 18.837], [2.224, 6.728, 16.327]]}, "notes_on_the_results": {"known_limit": "Where our DFT code holds a lanthanide's 4f shell in the core, it uses pslibrary's PAW files with an added f projector. That projector was set by agreement with VASP, so a repeat in VASP isn't wholly independent. "}, "run_times": ["melt and quench of 2 cells with the learned potential PET-MAD, 64 runs (165 atoms): 2,588 to 6,067 s each on 4 vCPUs (AMD EPYC, Intel Xeon).", "r²SCAN relaxation in our DFT code, 128 runs (165 atoms): 529 to 2,604 s each on 16 vCPUs (AMD EPYC, Intel Xeon).", "HSE06 single point in our DFT code, 4 runs (165 atoms): 817 to 1,322 s each on 16 vCPUs (AMD EPYC, Intel Xeon)."]}